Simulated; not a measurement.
{"formula": "CuVO(SeO3)2", "space_group": "P2_1/c", "property": "one free layer's structure and bands, and the energy to peel it off the crystal", "method": {"name": "r²SCAN+rVV10, with HSE06 for the gap that is marked so", "program": "dft", "known_error": "Layers with moments or a Hubbard U are all but untested against measurement, and in our tests of r²SCAN+rVV10 on others its exfoliation energies lay within the wide scatter of measurements for three crystals and 35% under the one measurement for a fourth, the gaps of 11 monolayers were on average a fifth narrower than tunnelling spectra give on a substrate (which itself narrows them), and the ionisation energies of three dichalcogenides were within 0.15 eV of the usual values on a substrate, so that with the narrow gaps their affinities came out 0.4 to 0.6 eV too large, while wide-gap BN's ionisation energy was 1.5 eV too small. Those tests were all without HSE06."}, "notes": ["X lies along the layer's a, and Y along its b.", "The layer's values leave out spin–orbit coupling.", "The free layer keeps the order of spins that it has within the crystal, and no other was tried.", "The shortest contact between the crystal's layers is Se–O.", "The layer was relaxed with about 14 Å of vacuum between its images, keeping its symmetry, and wasn't tested for distortions or unstable vibrations. Its cell is converged to about 0.3% by its stress, with any steps made between relaxations in fixed cells.", "The space group and the ground state are the bulk crystal's, as are the sizes of the errors in the later notes, though their warnings about the method hold for the layer too.", "The remaining notes are on the crystal's structure and ground state.", "r²SCAN binds monovalent Cu in oxides too weakly against divalent Cu and the metal, by about 0.1 eV for each Cu atom in our test against measurement. So it makes Cu₂O unstable against CuO and Cu, though the real one is stable.", "Without a U, the gap in r²SCAN+rVV10 of a compound with moments on an open d shell can be several times too narrow.", "r²SCAN+rVV10 can choose the wrong magnetic order, or give one to a crystal that really has none."], "caution": "Some of these results are doubtful; see the notes after them.", "structure": {"free_layer": {"layer_group_in_its_standard_setting": "p2_1/b11", "cell": {"a": 8.418, "b": 8.937, "gamma": 90.0}, "columns": ["element", "x", "y", "height_Å", "moment_within_its_sphere_μB"], "atoms": [["Cu", 0.0436, 0.1233, -0.97, 0.64], ["Cu", 0.5436, 0.3767, -0.97, 0.64], ["Cu", 0.4564, 0.6233, 0.97, -0.64], ["Cu", 0.9564, 0.8767, 0.97, -0.64], ["V", 0.0892, 0.5056, -1.55, -0.66], ["V", 0.5892, 0.9944, -1.55, -0.66], ["V", 0.4108, 0.0056, 1.55, 0.66], ["V", 0.9108, 0.4944, 1.55, 0.66], ["Se", 0.3219, 0.2311, -2.895, 0.0], ["Se", 0.8219, 0.2689, -2.895, 0.0], ["Se", 0.2456, 0.8276, -1.413, 0.0], ["Se", 0.7456, 0.6724, -1.413, 0.0], ["Se", 0.2544, 0.3276, 1.413, 0.0], ["Se", 0.7544, 0.1724, 1.413, 0.0], ["Se", 0.1781, 0.7311, 2.895, 0.0], ["Se", 0.6781, 0.7689, 2.895, 0.0], ["O", 0.0405, 0.5899, -2.891, 0.11], ["O", 0.5405, 0.9101, -2.891, 0.11], ["O", 0.1748, 0.1105, -2.548, 0.06], ["O", 0.6748, 0.3895, -2.548, 0.06], ["O", 0.2804, 0.3964, -2.129, 0.01], ["O", 0.7804, 0.1036, -2.129, 0.01], ["O", 0.4635, 0.1836, -1.693, 0.04], ["O", 0.9635, 0.3164, -1.693, 0.04], ["O", 0.2374, 0.6553, -0.706, 0.0], ["O", 0.7374, 0.8447, -0.706, 0.0], ["O", 0.0829, 0.9088, -0.654, 0.01], ["O", 0.5829, 0.5912, -0.654, 0.01], ["O", 0.399, 0.9039, -0.494, -0.01], ["O", 0.899, 0.5961, -0.494, -0.01], ["O", 0.101, 0.4039, 0.494, 0.01], ["O", 0.601, 0.0961, 0.494, 0.01], ["O", 0.4171, 0.4088, 0.654, -0.01], ["O", 0.9171, 0.0912, 0.654, -0.01], ["O", 0.2626, 0.1553, 0.706, 0.0], ["O", 0.7626, 0.3447, 0.706, 0.0], ["O", 0.0365, 0.6836, 1.693, -0.04], ["O", 0.5365, 0.8164, 1.693, -0.04], ["O", 0.2196, 0.8964, 2.129, -0.01], ["O", 0.7196, 0.6036, 2.129, -0.01], ["O", 0.3252, 0.6105, 2.548, -0.06], ["O", 0.8252, 0.8895, 2.548, -0.06], ["O", 0.4595, 0.0899, 2.891, -0.11], ["O", 0.9595, 0.4101, 2.891, -0.11]], "relaxed_in": "r²SCAN+rVV10"}, "bulk_crystal": {"cell": {"a": 7.865, "b": 8.826, "c": 8.415, "beta": 101.04}, "sites": [["Cu", "4e", 0.1323, 0.1231, 0.4836], ["V", "4e", 0.2005, 0.5068, 0.4454], ["Se", "4e", 0.1771, 0.673, 0.785], ["Se", "4e", 0.383, 0.2305, 0.2506], ["O", "4e", 0.0587, 0.595, 0.6103], ["O", "4e", 0.0822, 0.5923, 0.9325], ["O", "4e", 0.0839, 0.6534, 0.2748], ["O", "4e", 0.2286, 0.181, 0.0787], ["O", "4e", 0.2772, 0.1028, 0.7702], ["O", "4e", 0.3349, 0.1074, 0.3873], ["O", "4e", 0.365, 0.6109, 0.5179]], "relaxed_in": "r²SCAN+rVV10", "starting_structure": "a measured one from the Crystallography Open Database"}}, "values": {"exfoliation_energy_meV_per_Å2": 22.7, "exfoliation_energy_meV_per_atom": 38, "layer_band_gap_eV": 0.42, "layer_gap_is_direct": null, "layer_least_direct_gap_eV": 0.43, "layer_least_direct_gap_at": "a point 0.6 of the way from Γ to Y", "layer_band_gap_hse06_eV": 2.83, "layer_ionisation_energy_eV": 5.14, "layer_electron_affinity_eV": 4.72, "layer_magnetic_order": "antiferromagnetic", "layer_thickness_between_outermost_nuclei_Å": 5.79, "layer_strain_when_freed_percent": {"least": 0.0, "greatest": 1.3}, "layer_spacing_in_the_crystal_Å": 7.72, "shortest_contact_between_layers_Å": 2.86}, "ground_state": {"method": "r²SCAN+rVV10", "program": "dft", "energy_above_hull_meV_per_atom": 15, "magnetic_order": "antiferromagnetic"}, "notes_on_the_results": {"notes": ["The layer's gap comes out indirect, with its valence top at S and its conduction bottom at Γ, but by under 0.1 eV, too little for the method to settle.", "In HSE06, by the DFT code, at the same positions and without spin–orbit coupling, the layer's gap is 2.83 eV. The crystal's gap in HSE06 is 2.90 eV."]}, "run_times": {"this_property": ["r²SCAN+rVV10 single point, 9 runs (spin-polarised): from 67 s (44 atoms, 16 k-points, cell with vacuum) to 4.3 min (88 atoms, 48 k-points) on 16 vCPUs (AMD EPYC), summing to 24 min.", "r²SCAN+rVV10 relaxation in a fixed cell, 4 runs (44 atoms, 16 k-points, spin-polarised, cell with vacuum): from 1.8 min (6 steps) to 2.2 min (7 steps) on 16 vCPUs (AMD EPYC), summing to 8.1 min.", "r²SCAN+rVV10 single point with band energies, 2 runs (44 atoms, 16 k-points, spin-polarised, cell with vacuum): 3.0 min (bands at 45 k-points) and 3.2 min (bands at 42 k-points) on 16 vCPUs (AMD EPYC).", "HSE06 single point with band energies, 2 runs (4 k-points, spin-polarised): 2.6 min (88 atoms, bands at 3 k-points) and 3.3 min (44 atoms, bands at 2 k-points, cell with vacuum) on 32 vCPUs (AMD EPYC).", "Together these used 13 vCPU-hours."]}}